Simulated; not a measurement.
{"formula": "Sc2AuSn", "space_group": "P2_1/m", "property": "relaxed structure and formation energy", "method": {"name": "r²SCAN", "program": "our DFT code", "known_error": "On alloys and other crystals with few anions or none in our tests, it missed measured formation enthalpies by 0.05 eV per atom and volumes by 1.5% on average. Its competing phases and elements may have used any of our builds. Put on one zero, their energies agreed within 0.13 meV per atom in nine of ten, but about one magnetic run in fifty ended in another state."}, "notes": ["A learned potential took the relaxation's first steps, and DFT finished it. No distortion of lower symmetry was looked for, except any that an order of spins or orbitals brings, so the crystal may be unstable against one.", "The values with spin–orbit coupling rest on a further run, with no atom moved. All the others leave it out. In our tests on six compounds, our DFT code and VASP differed by 0.01 eV per atom on average in the coupling's effect on the formation energy.", "The hull is built from a list of measured and predicted phases of these elements, in the same method. Most of those were relaxed by a learned potential and then loosely by DFT, which in a few left the potential's cell as it was.", "In our tests the cohesive energies of 22 transition metals missed by 0.4 eV per atom on average, and a compound carries its elements' errors in proportion.", "The states at the Fermi level are averaged over about 0.1 eV.", "A label such as Sc1 counts that element's sites, in the structure's order.", "The formation energy is relative to hcp Sc (ferromagnetic in r²SCAN, unlike the real metal; the moments lower that metal by about 40 meV per Sc atom), fcc Au and grey Sn.", "Our list of phases has no other structure of this formula, so none was compared.", "r²SCAN puts grey tin, the reference for Sn, about 0.1 eV per atom too far below white tin, the metal (against the real difference in Mehl et al., arXiv:2010.07168). So a metal's formation energy can be about 0.1 eV too high for each Sn atom, as our fit to measured intermetallics also finds, with a wide scatter. That changes its energy above the hull only where elemental Sn is a competing phase."], "structure": {"cell": {"a": 5.749, "b": 4.284, "c": 7.654, "beta": 110.62}, "sites": [["Sc", "2e", 0.2001, 0.25, 0.4369], ["Sc", "2e", 0.2259, 0.25, 0.9166], ["Au", "2e", 0.6778, 0.25, 0.2985], ["Sn", "2e", 0.679, 0.25, 0.7914]], "relaxed_in": "r²SCAN", "before_relaxation": {"source": "a calculated one from the Alexandria database", "space_group": "P2_1/m", "cell": {"a": 5.806, "b": 4.397, "c": 7.388, "beta": 110.07}, "sites": [["Sc", "2e", 0.1914, 0.25, 0.4332], ["Sc", "2e", 0.2199, 0.25, 0.916], ["Au", "2e", 0.6729, 0.25, 0.3022], ["Sn", "2e", 0.6799, 0.25, 0.7912]]}}, "values": {"formation_energy_eV_per_atom": -0.764, "energy_above_hull_meV_per_atom": 51, "cohesive_energy_eV_per_atom": 4.45, "band_gap_eV": 0.0, "states_at_fermi_level_per_eV_per_atom": 0.77, "unenhanced_sommerfeld_coefficient_mJ_per_K2_per_mol_of_atoms": 1.82, "density_g_per_cm3": 7.64, "volume_Å3_per_atom": 22.05, "magnetic_order": "none", "formation_energy_with_spin_orbit_eV_per_atom": -0.785, "band_gap_with_spin_orbit_eV": 0.0, "states_at_fermi_level_with_spin_orbit_per_eV_per_atom": 0.72, "dimensions_of_bonding": 3, "is_polar": false, "nearest_neighbours_Å": {"Sc–Au": 2.81, "Au–Sn": 2.88}, "neighbours": {"Sc1": "4 Au (1 at 2.81, 2 at 2.86 and 1 at 3.27 Å), 3 Sn (2 at 3.00 and 1 at 3.11 Å) and 5 Sc (2 at 3.52, 1 at 3.62 and 2 at 3.64 Å)", "Sc2": "3 Au (2 at 2.87 and 1 at 3.15 Å), 4 Sn (1 at 2.95, 2 at 3.00 and 1 at 3.08 Å) and 5 Sc (1 at 3.62, 2 at 3.64 and 2 at 3.65 Å)", "Au": "7 Sc at 2.81 to 3.27 Å and 2 Sn at 2.88 Å", "Sn": "2 Au at 2.88 Å and 7 Sc at 2.95 to 3.11 Å"}, "lowest_mixture_of_other_formulas": [{"formula": "Sc5Sn3", "space_group": "P6_3/mcm", "share_of_atoms": 0.4, "formation_energy_eV_per_atom": -0.753, "structure_is_from": "the Materials Project"}, {"formula": "ScAuSn", "space_group": "F-43m", "share_of_atoms": 0.3, "formation_energy_eV_per_atom": -0.852, "structure_is_from": "the Materials Project"}, {"formula": "ScAu", "space_group": "Cmcm", "share_of_atoms": 0.3, "formation_energy_eV_per_atom": -0.86, "structure_is_by_analogy": true}], "energy_above_that_mixture_meV_per_atom": 51}, "notes_on_the_results": {"notes": ["The ScAu in the mixture lies 5 meV per atom below a measured form, which is in space group Pm-3m (COD 1510291).", "No lower state came from starting with parallel or opposed spins."]}, "run_times": {"relaxation_and_ground_state": ["The learned potential PET-MAD, first guess at the structure, which DFT may not use (8 atoms): 12 s on 4 vCPUs (AMD EPYC).", "Our DFT code, r²SCAN single point, 9 runs (8 atoms): from 16 s (48 k-points, spin-polarised) to 78 s (200 k-points, spin-polarised, light settings) on 4 vCPUs (Intel Xeon), summing to 6.6 min.", "Our DFT code, r²SCAN single point, 3 runs: from 15 s (16 atoms, 100 k-points, spin-polarised, light settings) to 23 s (8 atoms, 490 k-points) on 16 vCPUs, summing to 60 s.", "Our DFT code, r²SCAN relaxation (8 atoms, 200 k-points, 6 steps): 8 s on 16 vCPUs (AMD EPYC).", "Our DFT code, r²SCAN single point with band energies (8 atoms, 270 k-points, bands at 358 k-points): 19 s on 16 vCPUs (Intel Xeon).", "Our DFT code, r²SCAN single point with density of states (8 atoms, 96 k-points, 768-point k-mesh for the density of states): 13 s on 16 vCPUs (Intel Xeon).", "Our DFT code, r²SCAN+SOC single point with density of states (8 atoms, 96 k-points, 768-point k-mesh for the density of states): 46 s on 16 vCPUs (Intel Xeon).", "Together these used 66 vCPU-minutes."]}}